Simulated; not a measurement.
{"formula": "KNO2", "space_group": "Cm", "property": "band gap under pressure", "method": {"name": "r²SCAN, from cells of slightly less and more volume with the shape and atoms relaxed, at 0 K", "program": "dft", "known_error": "In our tests of r²SCAN on nine mostly stiff crystals without moments, the gap's dE/d ln V was on average 1.0 eV from the measured one and its dE/dP 7 meV per GPa, though a soft crystal's error per GPa can be many times that."}, "notes": ["The remaining notes are on the crystal's structure and ground state.", "The gap in r²SCAN is typically 20 to 30% too narrow, by our tests."], "caution": "Some of these results are doubtful; see the notes after them.", "values": {"gap_slope_with_pressure_meV_per_GPa": null, "gap_slope_with_log_volume_eV": null, "least_direct_gap_slope_with_log_volume_eV": null, "hydrostatic_bulk_modulus_GPa": 13.1}, "structure": {"cell": {"a": 6.912, "b": 5.713, "c": 4.098, "beta": 116.6}, "sites": [["K", "2a", 0, 0, 0], ["N", "2a", 0.479, 0, 0.4173], ["O", "4b", 0.0757, 0.3143, 0.566]], "relaxed_in": "r²SCAN", "starting_structure": "a calculated one from the Materials Project"}, "ground_state": {"method": "r²SCAN", "program": "dft", "energy_above_hull_meV_per_atom": 16, "band_gap_eV": 2.99, "magnetic_order": "none"}, "notes_on_the_results": {"notes": ["With 2% less and more volume (steps of 0.02 in ln V), and the shape and atoms relaxed, the pressure changes by +0.27 and −0.25 GPa, which is a bulk modulus of 13.1 GPa. Each 1% of volume changes a by 1.04%, b by 0.26% and c by 0.24%, and the angles too.", "The r²SCAN gap changes by −19 meV when squeezed and by −8 meV when stretched. Those make no single slope. The squeezed side alone gives a dE/d ln V of 0.97 eV and the stretched side −0.40, and neither counts as a result.", "The least direct gap changes by +32 meV when squeezed and by −21 meV when stretched. Those make no single slope. The squeezed side alone gives a dE/d ln V of −1.60 eV and the stretched side −1.07, and neither counts as a result."]}, "run_times": {"this_property": ["r²SCAN relaxation in a fixed cell, 7 runs (4 atoms, 540 k-points): from 5 s (1 step) to 14 s (6 steps) on 16 vCPUs (AMD EPYC), summing to 61 s.", "r²SCAN relaxation in a fixed cell, 2 runs (4 atoms, 540 k-points, 4 steps): 21 s each on 4 vCPUs (AMD EPYC).", "r²SCAN single point with band energies, 3 runs (4 atoms, 120 k-points): from 8 s to 9 s (both of those: bands at 99 k-points) on 4 vCPUs (AMD EPYC), summing to 26 s.", "Together these used 21 vCPU-minutes."]}}